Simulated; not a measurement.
{"formula": "PbB5O7F3", "space_group": "Cmc2_1", "property": "electric field gradients and quadrupole couplings", "method": {"name": "r²SCAN", "program": "dft", "known_error": "In our tests on 74 crystals, 83 quadrupole couplings of various elements lay typically 10% from the measured ones, and within 25% four times in five, though small ones can be far off."}, "notes": ["The gradients are for atoms at rest. Vzz is the tensor's principal value of largest size. A coupling is the size of eQVzz/h, for the isotope's tabulated quadrupole moment Q (Stone, IAEA, INDC(NDS)-0833, 2021). A site's number counts its element's sites in the structure's order.", "Spin–orbit coupling is left out, which can move the gradients at and beside Pb. In our tests it moved some heavy elements' by next to nothing, and Bi's in Bi₂Se₃ by over half.", "We haven't compared a gradient at Pb with measurement, so the known error doesn't cover it.", "The remaining notes are on the crystal's structure and ground state.", "The gap in r²SCAN is typically 20 to 30% too narrow, by our tests.", "With spin–orbit coupling a gap in r²SCAN is usually too narrow, so it needn't be nearer the real one than the gap without."], "caution": "Some of these results are doubtful; see the notes after them.", "values": {"sites": {"Pb": {"Vzz_1e21_V_per_m2": 14.8, "asymmetry": 0.2}, "B1": {"Vzz_1e21_V_per_m2": -0.61, "asymmetry": 0.81, "Vzz_axis": "along a", "isotope": "11B", "quadrupole_coupling_size_MHz": 0.598, "highest_NQR_line_MHz": 0.33}, "B2": {"Vzz_1e21_V_per_m2": 0.63, "asymmetry": 0.73, "Vzz_axis": "at 55° to its shortest bond (to F)", "isotope": "11B", "quadrupole_coupling_size_MHz": 0.616, "highest_NQR_line_MHz": 0.334}, "B3": {"Vzz_1e21_V_per_m2": 2.47, "asymmetry": 0.13, "Vzz_axis": "at 88° to its shortest bond (to O)", "isotope": "11B", "quadrupole_coupling_size_MHz": 2.42, "highest_NQR_line_MHz": 1.22}, "O1": {"Vzz_1e21_V_per_m2": -13.1, "asymmetry": 0.09, "isotope": "17O", "quadrupole_coupling_size_MHz": 8.11, "highest_NQR_line_MHz": 2.43}, "O2": {"Vzz_1e21_V_per_m2": 8.19, "asymmetry": 0.41, "isotope": "17O", "quadrupole_coupling_size_MHz": 5.07, "highest_NQR_line_MHz": 1.47}, "O3": {"Vzz_1e21_V_per_m2": 9.38, "asymmetry": 0.26, "isotope": "17O", "quadrupole_coupling_size_MHz": 5.8, "highest_NQR_line_MHz": 1.72}, "O4": {"Vzz_1e21_V_per_m2": 8.79, "asymmetry": 0.26, "isotope": "17O", "quadrupole_coupling_size_MHz": 5.44, "highest_NQR_line_MHz": 1.61}, "F1": {"Vzz_1e21_V_per_m2": 15.4, "asymmetry": 0.08}, "F2": {"Vzz_1e21_V_per_m2": 15.3, "asymmetry": 0.1}}}, "structure": {"cell": {"a": 10.05, "b": 8.762, "c": 8.091}, "sites": [["Pb", "4a", 0, 0.232, 0], ["B", "4a", 0, 0.178, 0.3879], ["B", "8b", 0.1354, 0.3586, 0.5794], ["B", "8b", 0.2327, 0.2386, 0.3241], ["O", "4a", 0, 0.3136, 0.503], ["O", "8b", 0.1142, 0.1751, 0.2805], ["O", "8b", 0.1526, 0.2816, 0.7363], ["O", "8b", 0.2417, 0.3223, 0.4657], ["F", "4a", 0, 0.0471, 0.4931], ["F", "8b", 0.1327, 0.4819, 0.1036]], "relaxed_in": "r²SCAN", "starting_structure": "a measured one from the Crystallography Open Database"}, "ground_state": {"method": "r²SCAN", "program": "dft", "energy_above_hull_meV_per_atom": 0, "magnetic_order": "none"}, "notes_on_the_results": {"notes": ["By Löwdin's projections, B1's p orbital along the axis of Vzz holds 0.57 electrons, and the two across it 0.55 each on average; B2's p orbital along the axis of Vzz holds 0.53 electrons, and the two across it 0.56 each on average; B3's p orbital along the axis of Vzz holds 0.51 electrons, and the two across it 0.61 each on average. These counts move charge from anions to cations, so they compare only between sites with like neighbours, and to about 0.03 electron. In our tests an imbalance of under 0.2 electron followed the gradient poorly.", "Where the asymmetry is near 1, Vzz's sign and axis say little."]}, "run_times": {"this_property": ["r²SCAN single point with electric field gradients (32 atoms, 128 k-points): 17 s on 16 vCPUs (AMD EPYC).", "r²SCAN single point (32 atoms, 128 k-points): 22 s on 16 vCPUs (AMD EPYC).", "Together these used 10 vCPU-minutes."]}}